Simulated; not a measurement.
{"formula": "Sc11Rh4Al9", "space_group": "Cmmm", "property": "relaxed structure and formation energy", "method": {"name": "r²SCAN", "program": "dft", "known_error": "On alloys and other crystals with few anions or none in our tests, it missed measured formation enthalpies by 0.05 eV per atom and volumes by 1.5% on average. Its competing phases and elements may have used any of our builds. Put on one zero, their energies agreed within 0.13 meV per atom in nine of ten, but about one magnetic run in fifty ended in another state."}, "notes": ["A learned potential took the relaxation's first steps, and DFT finished it. No distortion of lower symmetry was looked for, except any that an order of spins or orbitals brings, so the crystal may be unstable against one.", "The hull is built from a list of measured and predicted phases of these elements, in the same method. Most of those were relaxed by a learned potential and then loosely by DFT, which in a few left the potential's cell as it was.", "In our tests the cohesive energies of 22 transition metals missed by 0.4 eV per atom on average, and a compound carries its elements' errors in proportion.", "The states at the Fermi level are averaged over about 0.1 eV.", "A label such as Sc1 counts that element's sites, in the structure's order.", "The formation energy is relative to hcp Sc (ferromagnetic in r²SCAN, unlike the real metal; the moments lower that metal by about 40 meV per Sc atom), fcc Rh and fcc Al.", "Our list of phases has no other structure of this formula, so none was compared."], "values": {"formation_energy_eV_per_atom": -0.709, "energy_above_hull_meV_per_atom": 23, "cohesive_energy_eV_per_atom": 4.81, "band_gap_eV": 0.0, "states_at_fermi_level_per_eV_per_atom": 0.47, "unenhanced_sommerfeld_coefficient_mJ_per_K2_per_mol_of_atoms": 1.11, "density_g_per_cm3": 4.26, "volume_Å3_per_atom": 18.68, "magnetic_order": "none", "dimensions_of_bonding": 3, "is_polar": false, "nearest_neighbours_Å": {"Sc–Rh": 2.6, "Rh–Al": 2.74, "Sc–Al": 2.93}, "neighbours": {"Sc1": "8 Al at 2.93 Å and 4 Sc (2 at 3.25 and 2 at 3.27 Å) [cuboctahedron]", "Sc2": "4 Rh at 2.69 Å, 6 Al (4 at 3.06 and 2 at 3.08 Å) and 2 Sc at 3.27 Å", "Sc3": "8 Al (4 at 3.02 and 4 at 3.16 Å) and 5 Sc (2 at 3.22, 1 at 3.25 and 2 at 3.27 Å)", "Sc4": "4 Rh at 2.72 Å, 6 Al at 3.05 Å and 2 Sc at 3.27 Å", "Sc5": "2 Rh at 2.60 Å (78° apart), 6 Al (2 at 2.93, 2 at 2.98 and 2 at 3.09 Å) and 4 Sc (1 at 3.14, 1 at 3.22 and 2 at 3.27 Å)", "Rh": "6 Sc (2 at 2.60, 2 at 2.69 and 2 at 2.72 Å) and 3 Al (1 at 2.74, 1 at 2.77 and 1 at 2.97 Å)", "Al1": "4 Rh at 2.97 Å, 8 Sc (4 at 3.05 and 4 at 3.08 Å) and 2 Al at 3.27 Å", "Al2 and Al3": "3 Al (1 at 2.76 to 2.83 and 2 at 3.27 Å), 1 Rh at 2.74 to 2.77 Å and 8 Sc at 2.93 to 3.16 Å [distorted anticuboctahedron]"}, "shortest_distances_of_other_pairs_Å": {"Rh–Rh": 3.27}, "lowest_mixture_of_other_formulas": [{"formula": "Sc6Rh5Al7", "space_group": "P6_3/mcm", "share_of_atoms": 0.562, "formation_energy_eV_per_atom": -0.96, "structure_is_by_analogy": true}, {"formula": "Sc2Al", "space_group": "P6_3/mmc", "share_of_atoms": 0.375, "formation_energy_eV_per_atom": -0.376, "structure_is_from": "the Materials Project"}, {"formula": "Sc2RhAl3", "space_group": "P6_3/mmc", "share_of_atoms": 0.062, "formation_energy_eV_per_atom": -0.818, "structure_is_from": "OQMD"}], "energy_above_that_mixture_meV_per_atom": 23}, "structure": {"cell": {"a": 13.508, "b": 20.27, "c": 3.275}, "sites": [["Sc", "2a", 0, 0, 0], ["Sc", "4g", 0.307, 0, 0], ["Sc", "4i", 0, 0.1605, 0], ["Sc", "4i", 0, 0.3728, 0], ["Sc", "8p", 0.2378, 0.173, 0], ["Rh", "8q", 0.1566, 0.3973, 0.5], ["Al", "2c", 0.5, 0, 0.5], ["Al", "8q", 0.1023, 0.2657, 0.5], ["Al", "8q", 0.1466, 0.0698, 0.5]], "relaxed_in": "r²SCAN", "before_relaxation": {"source": "a calculated one from the Alexandria database", "space_group": "Cmmm", "cell": {"a": 13.431, "b": 20.138, "c": 3.349}, "sites": [["Sc", "2a", 0, 0, 0], ["Sc", "4g", 0.3054, 0, 0], ["Sc", "4i", 0, 0.1616, 0], ["Sc", "4i", 0, 0.3717, 0], ["Sc", "8p", 0.2387, 0.1726, 0], ["Rh", "8q", 0.1552, 0.3981, 0.5], ["Al", "2c", 0.5, 0, 0.5], ["Al", "8q", 0.1036, 0.2648, 0.5], ["Al", "8q", 0.1447, 0.0707, 0.5]]}}, "notes_on_the_results": {"notes": ["The relaxed crystal is itself among the listed phases, one from Alexandria.", "No lower state came from starting with parallel or opposed spins."]}, "run_times": {"relaxation_and_ground_state": ["The learned potential PET-MAD, first guess at the structure, which DFT may not use (24 atoms): 14 s on 4 vCPUs (AMD EPYC).", "r²SCAN single point, 12 runs: from 27 s (24 atoms, 112 k-points, light settings) to 3.4 min (48 atoms, 56 k-points, spin-polarised, light settings) on 4 vCPUs, summing to 17 min.", "r²SCAN single point (24 atoms, 192 k-points): 9 s on 16 vCPUs (AMD EPYC).", "r²SCAN single point (48 atoms, 54 k-points, spin-polarised, light settings): 4 s on one H100 GPU.", "r²SCAN relaxation (24 atoms, 108 k-points, 5 steps): 16 s on 16 vCPUs (AMD EPYC).", "r²SCAN single point with band energies (24 atoms, 108 k-points, bands at 120 k-points): 30 s on 16 vCPUs (AMD EPYC).", "Together these used 83 vCPU-minutes and 4 s of an H100."]}}